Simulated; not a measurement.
{"formula": "Sc2Mo", "space_group": "P4/nmm", "property": "magnetic ground state among collinear orders", "method": {"name": "r²SCAN", "program": "dft", "known_error": "On metals with no moment on V to Ni or in an f shell in our tests, it told rightly whether a magnet has a net moment or is an antiferromagnet in 4 of 7, gave moments to 7 of 18 that have no magnetic order, and made weak magnets' moments several times too large. Its competing phases and elements may have used any of our builds. Put on one zero, their energies agreed within 0.13 meV per atom in nine of ten, but about one magnetic run in fifty ended in another state."}, "notes": ["The moments are spins alone, and a site's is that within a sphere whose radius is about 0.4 of its atom's shortest bond.", "A label such as Sc1 counts that element's sites, in the structure's order.", "r²SCAN can give a metal moments that are too large, or that the real one lacks, and can choose the wrong order."], "caution": "Some of these results are doubtful; see the notes after them.", "structure": {"origin_choice": 2, "cell": {"a": 3.224, "c": 12.328}, "sites": [["Sc", "2c", 0.25, 0.25, 0.0914], ["Sc", "2c", 0.25, 0.25, 0.7002], ["Mo", "2c", 0.25, 0.25, 0.444]], "relaxed_in": "r²SCAN", "starting_structure": "a calculated one from the Alexandria database"}, "values": {"magnetic_order": "ferromagnetic", "kind_of_order_is_decided_in_this_method": false, "net_moment_μB_per_formula_unit": 0.62, "magnetisation_T": 0.11, "site_moments_μB": {"Sc1": 0.4}, "spin_polarisation_at_fermi_level_percent": -23, "list_of_orders": [{"order": "parallel spins", "energy_meV_per_magnetic_atom": 0}, {"order": "spins opposed in none of the Sc1–Sc1 pairs at 3.21 Å and all at 10.33 Å", "energy_meV_per_magnetic_atom": 3.8}, {"order": "spins opposed in 1/4 of the Sc1–Sc1 pairs at 3.21 Å and 1/4 at 10.33 Å", "energy_meV_per_magnetic_atom": 7.0}, {"order": "spins opposed in 1/4 of the Sc1–Sc1 pairs at 3.21 Å and 3/4 at 10.33 Å", "energy_meV_per_magnetic_atom": 8.6}]}, "ground_state": {"method": "r²SCAN", "program": "dft", "energy_above_hull_meV_per_atom": 45}, "notes_on_the_results": {"notes": ["By their coarse meshes of k-points, the list's energies can be several meV off.", "The polarisation is averaged over about 0.1 eV, and is negative since it favours the minority spin.", "The magnetic order is undecided, since the lowest states are too close to rank with confidence. One of them has opposed spins and no net moment, and the values are for another.", "This is the lowest state found from ten collinear starts. The list's distances and energies, per magnetic atom, are from rougher runs with fewer k-points, on the structure relaxed from parallel spins. With the full k-points, and relaxed only where that promised a gain, the best other state of short period lies 2.2 meV per magnetic atom higher. An order that turns over less often, as with two layers up and two down, or unevenly, as with one spin in four, lies closer to parallel spins, at +1.5 meV per magnetic atom with the full k-points, but isn't counted as the best other state. The list leaves out further states, from +17.2 up. The atoms that count as magnetic here are half of the Sc."]}}